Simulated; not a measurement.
{"formula": "SrAgSF", "space_group": "P4/nmm", "property": "surface energy and band edges", "of": {"face": "(0 0 1)", "termination": "half a plane of Ag, with S at 1.76 Å beneath it as cut"}, "method": {"name": "r²SCAN on a slab, with HSE06 for the band edges that are marked so", "program": "dft", "known_error": "In our tests on ten faces, ionisation energies were on average 0.4 eV off in HSE06 and 0.8 in r²SCAN, and up to 1.1 and 1.7 too low (MgO), and seven faces' affinities 0.3 and 0.4 eV off on average, and up to 0.9 and 1.2; the surface energy is untested."}, "notes": ["The band edges are the crystal's own, and leave out the face's states in the gap.", "The cut leaves half of one plane on each side, and a face that ends in a whole plane can have very different values.", "The cut breaks 24.2 Ag–S (2.69 Å) and 12.1 Ag–Ag (2.88 Å) bonds per nm², for the two new faces together.", "The Ag–Ag pairs were taken for bonds by their distances alone. Here those atoms are at most weakly bonded to each other, so those pairs are better read as contacts.", "The slab is bare and stoichiometric. A learned potential (PET-OMat) chose its cut and starting positions, from which r²SCAN relaxed it, with its middle held. A reconstruction may have been missed.", "The remaining notes are on the crystal's structure and ground state.", "r²SCAN puts Cu's and Ag's filled d levels too high, so such a compound's gap is typically 0.6 to 1.1 eV too narrow, and can close."], "structure": {"origin_choice": 2, "cell": {"a": 4.066, "c": 9.117}, "sites": [["Ag", "2a", 0.75, 0.25, 0], ["Sr", "2c", 0.25, 0.25, 0.345], ["S", "2c", 0.25, 0.25, 0.8067], ["F", "2b", 0.75, 0.25, 0.5]], "relaxed_in": "r²SCAN", "starting_structure": "a calculated one from the Materials Project", "slab": {"atoms": 48, "thickness_A": 27.4, "surface_cell": {"a": 5.75, "b": 5.75, "gamma": 90.0}}}, "values": {"surface_energy_J_per_m2": 0.88, "ionisation_energy_eV": 5.34, "electron_affinity_eV": 3.64, "ionisation_energy_hse06_eV": 5.65, "electron_affinity_hse06_eV": 3.33, "gap_at_face_eV": 1.3, "filled_surface_states_above_valence_top_eV": 0.4, "tensile_surface_stress_averaged_over_directions_N_per_m": -0.7, "outer_atoms_move_out_from_slab_middle_A": {"Ag": -0.63}}, "ground_state": {"method": "r²SCAN", "program": "dft", "energy_above_hull_meV_per_atom": 0, "magnetic_order": "none"}, "run_times": {"this_property": ["The learned potential PET-OMat, first guess at the structure, which DFT may not use (8 atoms): 11 s on 4 vCPUs (AMD EPYC).", "The learned potential PET-OMat, screening and relaxations of candidate slabs, 3 runs (at most 128 atoms): from 38 s (1 face) to 5.7 min (12 faces) on 16 vCPUs (AMD EPYC), summing to 7.5 min.", "r²SCAN relaxation in a fixed cell, 8 runs (cell with vacuum): from 14 s (24 atoms, 8 k-points, 5 steps) to 42 s (40 atoms, 8 k-points, 8 steps) on 16 vCPUs (AMD EPYC), summing to 3.5 min.", "r²SCAN single point, 11 runs: from 6 s (8 atoms, 80 k-points) to 52 s (32 atoms, 16 k-points, cell with vacuum) on 4 vCPUs (AMD EPYC), summing to 4.4 min.", "r²SCAN single point, 4 runs (cell with vacuum): from 16 s (40 atoms, 15 k-points) to 29 s (48 atoms, 16 k-points) on 16 vCPUs (AMD EPYC), summing to 84 s.", "r²SCAN single point with band energies, 4 runs (cell with vacuum): from 32 s (40 atoms, 15 k-points, bands at 21 k-points) to 58 s (48 atoms, 16 k-points, bands at 28 k-points) on 16 vCPUs (AMD EPYC), summing to 3.0 min.", "r²SCAN single point with band energies, 2 runs (8 atoms, bands at 1 k-point): 5 s (75 k-points) and 6 s (64 k-points) on 4 vCPUs (AMD EPYC).", "HSE06 single point (8 atoms, 64 k-points): 10 s on 16 vCPUs (AMD EPYC).", "HSE06 single point, 4 runs (cell with vacuum): from 2.9 min (24 atoms, 6 k-points) to 4.2 min (32 atoms, 3 k-points) on 16 vCPUs (AMD EPYC), summing to 14 min.", "Together these used 8.3 vCPU-hours.", "These runs were for 4 cuts of its faces together."]}}